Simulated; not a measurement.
{"formula": "Ag3Cd2RuO6", "space_group": "C2/m", "property": "electric field gradients and quadrupole couplings", "method": {"name": "r²SCAN", "program": "dft", "known_error": "In our tests on 74 crystals, none a known magnet or with a U, 83 quadrupole couplings lay typically 10% from the measured ones, but small ones can be far off, and in four salts with nearly degenerate d orbitals Fe's Mössbauer splittings were mostly 1.6 to 3 times too large."}, "notes": ["The gradients are for atoms at rest. Vzz is the tensor's principal value of largest size. A coupling is the size of eQVzz/h, for the isotope's tabulated quadrupole moment Q (Stone, IAEA, INDC(NDS)-0833, 2021). A site's number counts its element's sites in the structure's order.", "The gradients are those of the magnetic state, whose order, uneven filling of the orbitals or slight distortion can give a site a gradient or an asymmetry that the structure's symmetry forbids. Where it makes a site's atoms differ, the largest is given. An NQR line leaves out the hyperfine field of that order, which would split it.", "The remaining notes are on the crystal's structure and ground state.", "A non-collinear magnetic order, of which none was calculated, may be lower.", "r²SCAN can choose the wrong magnetic order, or give one to a crystal that really has none."], "caution": "The crystal's structure or ground state is in some doubt; see the notes after the results.", "structure": {"cell": {"a": 5.681, "b": 9.861, "c": 6.569, "beta": 107.57}, "sites": [["Ag", "2a", 0, 0, 0], ["Ag", "4g", 0, 0.3504, 0], ["Cd", "4h", 0, 0.1666, 0.5], ["Ru", "2d", 0, 0.5, 0.5], ["O", "4i", 0.151, 0, 0.3285], ["O", "8j", 0.084, 0.3553, 0.3292]], "relaxed_in": "r²SCAN", "starting_structure": "a calculated one from the Alexandria database"}, "values": {"sites": {"Ag1": {"Vzz_1e21_V_per_m2": -18.8, "asymmetry": 0.02}, "Ag2": {"Vzz_1e21_V_per_m2": -18.7, "asymmetry": 0.02}, "Cd": {"Vzz_1e21_V_per_m2": 6.71, "asymmetry": 0.01}, "Ru": {"Vzz_1e21_V_per_m2": 2.76, "asymmetry": 0.01, "isotope": "101Ru", "quadrupole_coupling_size_MHz": 30.7, "highest_NQR_line_MHz": 9.21}, "O1": {"Vzz_1e21_V_per_m2": 6.16, "asymmetry": 0.61, "Vzz_axis": "at 17° to its shortest bond (to Ru)", "isotope": "17O", "quadrupole_coupling_size_MHz": 3.81, "highest_NQR_line_MHz": 1.08}, "O2": {"Vzz_1e21_V_per_m2": 5.89, "asymmetry": 0.66, "Vzz_axis": "at 17° to its shortest bond (to Ru)", "isotope": "17O", "quadrupole_coupling_size_MHz": 3.65, "highest_NQR_line_MHz": 1.02}}}, "ground_state": {"method": "r²SCAN", "program": "dft", "energy_above_hull_meV_per_atom": 0, "magnetic_order": "antiferromagnetic"}, "notes_on_the_results": {"notes": ["By Löwdin's projections, O1's p orbital along the axis of Vzz holds 1.58 electrons, and the two across it 1.76 each on average; O2's p orbital along the axis of Vzz holds 1.59 electrons, and the two across it 1.76 each on average. These counts move charge from anions to cations, so they compare only between sites with like neighbours, and to about 0.03 electron. In our tests an imbalance of under 0.2 electron followed the gradient poorly.", "The remaining notes are on the crystal's structure and ground state.", "Without a U, the gap in r²SCAN of a compound with moments on an open d shell can be several times too narrow.", "The ground state leaves out spin–orbit coupling, which is strong on Ru, and can change or remove the moments, and with them the order and any gap."]}, "run_times": {"this_property": ["r²SCAN single point with electric field gradients (24 atoms, 120 k-points, spin-polarised): 61 s on 16 vCPUs (Intel Xeon).", "r²SCAN single point (24 atoms, 120 k-points, spin-polarised): 88 s on 16 vCPUs (Intel Xeon).", "Together these used 40 vCPU-minutes."]}}